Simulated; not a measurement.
{"molecule": "Nb(NtBu)F2", "what": "How (tert-butylimido)difluoroniobium ionises, takes up an electron and breaks into ions, in the gas", "formula": "C4H9F2NNb", "ligands": {"NtBu": "tert-butylimido"}, "about": "Each species is calculated as one molecule in vacuum, in its lowest form found. Molecules are chosen to fill series, and some have never been made.", "series": ["The ions of M(NtBu)F2, in the gas", "The ions of Nb(NtBu)X2, in the gas", "The ions of Nb(NtBu)Fₙ, in the gas", "Ions by the loss of NtBu from M(NtBu)F2, in the gas", "Ions by the loss of NtBu from Nb(NtBu)X2, in the gas", "Ions by the loss of NtBu from Nb(NtBu)Fₙ, in the gas", "Ions by the loss of F from M(NtBu)F2, in the gas", "Ions by the loss of X from Nb(NtBu)X2, in the gas", "Ions by the loss of F from Nb(NtBu)Fₙ, in the gas"], "method": {"program": "PySCF 2.15.1, with density fitting. Our own code converges most of its orbitals, by direct minimisation, moves the atoms, and does some of its sums in a faster order.", "structures": "Relaxed in ωB97X-D3(BJ) and def2-TZVP (def2-SVP on C and H past 12 atoms), with core potentials beyond Kr, and with diffuse s and p functions for an anion. Differences of its forces gave the harmonic vibrations. Hirshfeld's charges and spins rest on spherical, spin-restricted Hartree–Fock atoms in their ground configurations, with fractional fillings.", "search": "A neutral's shapes, conformers and spins were searched with the learned potential OrbMol-v2, and then with DFT. Each ion was relaxed in its likely spins, first in def2-SVP, from the neutral's structure, from forms that the potential proposed and, with up to 8 atoms, from stretched and bent ones. It's the lowest form that any start reached, even if its bonds changed. Other isomers weren't searched for, and may lie lower.", "energies": "Differences of single points on those structures, with all electrons and scalar relativity (X2C), in x2c-TZVPPall with diffuse s, p and d functions (on H, x2c-TZVPall with a diffuse s). Each electronic state is the lowest found in ωB97X-D3(BJ), and the other methods start from it. Open shells are unrestricted, and so is a singlet where that was found to lower it. The main method is ωB97M-V, whose VV10 term is added after convergence, and B2GP-PLYP is a double hybrid. Each species has the spin that is lowest in ωB97M-V, unless all three other functionals put another lower. PBE0, and r²SCAN more so, tend to spread a hole or an extra electron too widely, which makes such ions too stable. An anion counts only if it holds its electron, in ωB97M-V and at its own structure, since the energy of one that doesn't depends on the basis.", "shared_terms": "Every method's value includes the same spin–orbit shift, from two-component X2C with Boettger's screening, in a split-valence basis, with 30% exact and 70% non-collinear Slater exchange, whose spin part is scaled where a transition metal's spin would otherwise change. In tests that scaling itself lowered a state by up to 0.14 eV (2% of an ionisation energy), and which states had it isn't recorded. The shift can also miss much of a degenerate level's lowering, which matters most in small radicals of heavy metals. Adiabatic values and thresholds are for 0 K, with the same unscaled zero-point energies. Vertical ones have none. An affinity is positive where the anion lies below the neutral.", "neutrals_whose_search_was_refined_in_PBE0-D3(BJ)_in_dft": ["Nb(NtBu)F2", "NbF2"]}, "checks_against_measurements": ["On 24 measured vertical ionisation energies of transition metals' compounds (d⁰ and d¹⁰ halides and oxides, metallocenes and two carbonyls), ωB97M-V is off by a mean of 0.22 eV (2.3%), which passes the limit of 5% that was set beforehand, as do its trends. It had no case like this one, so this counts as unchecked.", "On 23 measured adiabatic ionisation energies of transition metals' compounds (small oxides, carbonyls, Cp compounds and three monofluorides), ωB97M-V is off by a mean of 0.22 eV (2.9%), which passes the limit of 5% that was set beforehand, as do its trends. It had no case like this one, so this counts as unchecked.", "On 36 measured adiabatic electron affinities of transition metals' compounds (mostly oxides and carbonyls, with only two halides), ωB97M-V is off by a mean of 0.20 eV (9.8%), which passes the limit of 12% that was set beforehand, as do its trends. It had no case like this one, so this counts as unchecked.", "On 14 measured vertical detachment energies (two thirds of them of metal halides' closed-shell anions), ωB97M-V is off by a mean of 0.13 eV (2.7%), but that is too few to judge. It gave no value for 1 more. Its mean signed error is -2.0%, and its largest is 0.22 eV. Its differences between related molecules are 17% off, and 5 of the 5 that are clearly not zero have the right sign. The other methods' mean errors are PBE0-D3(BJ) 11.1% on 14, r²SCAN-D4 15.0% on 14, B2GP-PLYP-D3(BJ) 5.4% on 14, CCSD(T) 1.2% on 14.", "On 16 measured thresholds of dissociative ionisation (of halomethanes, three hydrides and three carbonyls), ωB97M-V is off by a mean of 0.25 eV (2.1%), which passes the limit of 3% that was set beforehand, as do its trends. It had no case like this one, so this counts as unchecked.", "Vertical affinities and the other thresholds have no check of their own."], "check_of_the_search": "120 of these molecules, of up to 25 atoms, were drawn at random and calculated again from other starts, with twice the search. Of 63 main-group ones, 59 kept their ionisation energies and adiabatic affinity within 0.05 eV (about 0.5% of an ionisation energy), and in 1 a value changed by over 0.2 eV or only one search found the ion. Of 57 with a transition metal, 54 kept their ionisation energies and adiabatic affinity within 0.05 eV (about 0.5% of an ionisation energy), and in none a value changed by over 0.2 eV or only one search found the ion.", "check_in_a_second_code": "Psi4 1.11 repeated ωB97M-V's single points for 56 small molecules drawn at random, from its own first guess and with no search for the electronic state. Of 99 adiabatic ionisation energies and affinities, 88 agree within 0.02 eV (about 0.2% of an ionisation energy, or 1% of an affinity), and 9 differ by over 0.1 eV. In 8 of those Psi4's total energies are the higher, as they would be if it stopped in a higher state. The median difference is 0.3 meV. ", "doubts": ["Some of these results are doubtful; see the notes after them."], "ionisation": {"vertical_ionisation_energy": {"eV": {"ωB97M-V": 8.04, "PBE0-D3(BJ)": 8.03, "r²SCAN-D4": 7.97, "B2GP-PLYP-D3(BJ)": 7.94}, "agreement": "They agree on its sign, and span 0.10 eV (1% of ωB97M-V's).", "of_which_eV": {"spin–orbit": 0.0}}, "adiabatic_ionisation_energy": {"eV": {"ωB97M-V": 7.67, "PBE0-D3(BJ)": 7.6, "r²SCAN-D4": 7.53, "B2GP-PLYP-D3(BJ)": 7.51}, "agreement": "They agree on its sign, and span 0.16 eV (2% of ωB97M-V's).", "of_which_eV": {"zero-point": 0.02, "spin–orbit": 0.0}}, "the_ion's_relaxation_from_the_neutral's_structure_in_ωB97M-V_eV": -0.4, "the_orbital_that_is_emptied_in_ωB97M-V": {"percent_on": {"Nb 4d": 66, "Nb 5s": 24, "beyond the free atoms' filled and partly filled shells": 5}, "rms_radius_Å": 1.5, "without_that_electron_it_is_a": "singlet"}}, "attachment": {"vertical_electron_affinity": {"eV": {"ωB97M-V": 1.17, "PBE0-D3(BJ)": 1.01, "r²SCAN-D4": 0.94, "B2GP-PLYP-D3(BJ)": 1.11}, "agreement": "They agree on its sign, and span 0.23 eV (20% of ωB97M-V's).", "of_which_eV": {"spin–orbit": 0.0}}, "adiabatic_electron_affinity": {"eV": {"ωB97M-V": 1.29, "PBE0-D3(BJ)": 1.09, "r²SCAN-D4": 1.05, "B2GP-PLYP-D3(BJ)": 1.21}, "agreement": "They agree on its sign, and span 0.24 eV (19% of ωB97M-V's).", "of_which_eV": {"zero-point": 0.04, "spin–orbit": 0.0}}, "anion's_vertical_detachment_energy": {"eV": {"ωB97M-V": 1.33, "PBE0-D3(BJ)": 1.15, "r²SCAN-D4": 1.08, "B2GP-PLYP-D3(BJ)": 1.25}, "agreement": "They agree on its sign, and span 0.25 eV (19% of ωB97M-V's).", "of_which_eV": {"spin–orbit": 0.0}}, "the_ion's_relaxation_from_the_neutral's_structure_in_ωB97M-V_eV": -0.08, "the_extra_electron's_orbital_in_the_relaxed_anion_in_ωB97M-V": {"percent_on": {"Nb 4d": 59, "Nb 5s": 38}, "rms_radius_Å": 1.8, "without_that_electron_it_is_a": "doublet"}}, "breaking": {"a_threshold_is": "The least energy that an electron has to bring, for two parts at rest in their lowest forms. An ion can appear later than that, since no barrier or rate of breaking is calculated, and attachment happens only at the molecule's resonances, which aren't calculated either. A negative threshold means that the step gives out energy. To break a bond into neutrals or an ion pair, an electron usually has to excite the molecule first, which can take several eV more than the energy given. Only the breaks that are listed were calculated, and another, such as one within a ligand or the loss of H2 or HX, may need less.", "breaks": [{"parts": [{"species": "NbF2", "name": "niobium difluoride", "spins": {"NbF2": "quartet", "NbF2⁺": "triplet", "NbF2⁻": "triplet"}, "in_ωB97M-V_eV": {"adiabatic ionisation energy": 7.93, "adiabatic electron affinity": 1.11}}, {"species": "NtBu", "name": "tert-butylnitrene", "spins": {"NtBu": "triplet", "NtBu⁺": "doublet", "NtBu⁻": "doublet"}, "in_ωB97M-V_eV": {"adiabatic ionisation energy, to NtBu⁺ (rearranged)": 6.0, "adiabatic electron affinity": 0.28}, "notes": ["NtBu⁺ has 1 stretched or broken C–C bond (2.60 Å) and 1 new C–N contact at a bonding distance (1.42 Å)."]}], "thresholds": [{"bond dissociation energy at 0 K": "Nb(NtBu)F2 → NbF2 + NtBu", "eV": {"ωB97M-V": 5.08, "PBE0-D3(BJ)": 5.03, "r²SCAN-D4": 5.11, "B2GP-PLYP-D3(BJ)": 5.48}, "agreement": "They agree on its sign, and span 0.45 eV (9% of ωB97M-V's).", "of_which_eV": {"zero-point": -0.12, "spin–orbit": 0.0}}, {"dissociative ionisation": "e⁻ + Nb(NtBu)F2 → NbF2⁺ + NtBu + 2 e⁻", "eV": {"ωB97M-V": 13.01, "PBE0-D3(BJ)": 13.15, "r²SCAN-D4": 13.39, "B2GP-PLYP-D3(BJ)": 13.56}, "agreement": "They agree on its sign, and span 0.55 eV (4% of ωB97M-V's).", "of_which_eV": {"zero-point": -0.11, "spin–orbit": 0.0}, "dissociation_energy_of_Nb(NtBu)F2⁺_into_these_in_ωB97M-V_eV": 5.34}, {"dissociative ionisation": "e⁻ + Nb(NtBu)F2 → NbF2 + NtBu⁺ (rearranged) + 2 e⁻", "eV": {"ωB97M-V": 11.09, "PBE0-D3(BJ)": 10.95, "r²SCAN-D4": 11.01, "B2GP-PLYP-D3(BJ)": 11.49}, "agreement": "They agree on its sign, and span 0.54 eV (5% of ωB97M-V's).", "of_which_eV": {"zero-point": -0.12, "spin–orbit": 0.0}, "dissociation_energy_of_Nb(NtBu)F2⁺_into_these_in_ωB97M-V_eV": 3.42}, {"dissociative attachment": "e⁻ + Nb(NtBu)F2 → NbF2⁻ + NtBu", "eV": {"ωB97M-V": 3.97, "PBE0-D3(BJ)": 4.21, "r²SCAN-D4": 4.4, "B2GP-PLYP-D3(BJ)": 4.48}, "agreement": "They agree on its sign, and span 0.51 eV (13% of ωB97M-V's).", "of_which_eV": {"zero-point": -0.13, "spin–orbit": 0.0}, "dissociation_energy_of_Nb(NtBu)F2⁻_into_these_in_ωB97M-V_eV": 5.26}, {"dissociative attachment": "e⁻ + Nb(NtBu)F2 → NbF2 + NtBu⁻", "eV": {"ωB97M-V": 4.8, "PBE0-D3(BJ)": 4.83, "r²SCAN-D4": 4.82, "B2GP-PLYP-D3(BJ)": 5.24}, "agreement": "They agree on its sign, and span 0.44 eV (9% of ωB97M-V's).", "of_which_eV": {"zero-point": -0.2, "spin–orbit": 0.0}, "dissociation_energy_of_Nb(NtBu)F2⁻_into_these_in_ωB97M-V_eV": 6.09}, {"ion pair": "e⁻ + Nb(NtBu)F2 → NbF2⁻ + NtBu⁺ (rearranged) + e⁻", "eV": {"ωB97M-V": 9.98, "PBE0-D3(BJ)": 10.13, "r²SCAN-D4": 10.3, "B2GP-PLYP-D3(BJ)": 10.48}, "agreement": "They agree on its sign, and span 0.50 eV (5% of ωB97M-V's).", "of_which_eV": {"zero-point": -0.13, "spin–orbit": 0.0}}]}, {"parts": [{"species": "Nb(NtBu)F", "name": "(tert-butylimido)fluoroniobium", "spins": {"Nb(NtBu)F": "triplet", "Nb(NtBu)F⁺": "doublet", "Nb(NtBu)F⁻": "quartet"}, "in_ωB97M-V_eV": {"adiabatic ionisation energy": 6.82, "adiabatic electron affinity": 1.2}}, {"species": "F", "name": "fluorine atom", "spins": {"F": "doublet", "F⁺": "triplet", "F⁻": "singlet"}, "in_ωB97M-V_eV": {"adiabatic ionisation energy": 17.43, "adiabatic electron affinity": 3.34}}], "thresholds": [{"bond dissociation energy at 0 K": "Nb(NtBu)F2 → Nb(NtBu)F + F", "eV": {"ωB97M-V": 6.45, "PBE0-D3(BJ)": 6.28, "r²SCAN-D4": 6.44, "B2GP-PLYP-D3(BJ)": 6.45}, "agreement": "They agree on its sign, and span 0.17 eV (3% of ωB97M-V's).", "of_which_eV": {"zero-point": -0.06, "spin–orbit": -0.01}}, {"dissociative ionisation": "e⁻ + Nb(NtBu)F2 → Nb(NtBu)F⁺ + F + 2 e⁻", "eV": {"ωB97M-V": 13.27, "PBE0-D3(BJ)": 13.1, "r²SCAN-D4": 13.23, "B2GP-PLYP-D3(BJ)": 13.16}, "agreement": "They agree on its sign, and span 0.17 eV (1% of ωB97M-V's).", "of_which_eV": {"zero-point": -0.04, "spin–orbit": 0.0}, "dissociation_energy_of_Nb(NtBu)F2⁺_into_these_in_ωB97M-V_eV": 5.6}, {"dissociative ionisation": "e⁻ + Nb(NtBu)F2 → Nb(NtBu)F + F⁺ + 2 e⁻", "eV": {"ωB97M-V": 23.88, "PBE0-D3(BJ)": 23.71, "r²SCAN-D4": 23.97, "B2GP-PLYP-D3(BJ)": 23.81}, "agreement": "They agree on its sign, and span 0.26 eV (1% of ωB97M-V's).", "of_which_eV": {"zero-point": -0.06, "spin–orbit": -0.01}, "dissociation_energy_of_Nb(NtBu)F2⁺_into_these_in_ωB97M-V_eV": 16.21}, {"dissociative attachment": "e⁻ + Nb(NtBu)F2 → Nb(NtBu)F⁻ + F", "eV": {"ωB97M-V": 5.25, "PBE0-D3(BJ)": 5.06, "r²SCAN-D4": 5.25, "B2GP-PLYP-D3(BJ)": 5.36}, "agreement": "They agree on its sign, and span 0.30 eV (6% of ωB97M-V's).", "of_which_eV": {"zero-point": -0.11, "spin–orbit": 0.0}, "dissociation_energy_of_Nb(NtBu)F2⁻_into_these_in_ωB97M-V_eV": 6.54}, {"dissociative attachment": "e⁻ + Nb(NtBu)F2 → Nb(NtBu)F + F⁻", "eV": {"ωB97M-V": 3.12, "PBE0-D3(BJ)": 3.06, "r²SCAN-D4": 3.16, "B2GP-PLYP-D3(BJ)": 3.09}, "agreement": "They agree on its sign, and span 0.10 eV (3% of ωB97M-V's).", "of_which_eV": {"zero-point": -0.06, "spin–orbit": -0.01}, "dissociation_energy_of_Nb(NtBu)F2⁻_into_these_in_ωB97M-V_eV": 4.4}, {"ion pair": "e⁻ + Nb(NtBu)F2 → Nb(NtBu)F⁺ + F⁻ + e⁻", "eV": {"ωB97M-V": 9.93, "PBE0-D3(BJ)": 9.88, "r²SCAN-D4": 9.94, "B2GP-PLYP-D3(BJ)": 9.81}, "agreement": "They agree on its sign, and span 0.13 eV (1% of ωB97M-V's).", "of_which_eV": {"zero-point": -0.04, "spin–orbit": 0.0}}]}], "notes": ["In ωB97M-V the lowest dissociative ionisation here is e⁻ + Nb(NtBu)F2 → NbF2 + NtBu⁺ (rearranged) + 2 e⁻, at 11.09 eV. It's the lowest in the other methods too.", "Of the thresholds given, the lowest whose ion keeps its own bonds is e⁻ + Nb(NtBu)F2 → NbF2⁺ + NtBu + 2 e⁻, at 13.01 eV.", "In ωB97M-V the lowest dissociative attachment here is e⁻ + Nb(NtBu)F2 → Nb(NtBu)F + F⁻, at 3.12 eV. It's the lowest in the other methods too."]}, "structures": [{"species": "Nb(NtBu)F2", "spin": "doublet", "⟨S²⟩_in_ωB97M-V": 0.75, "in_ωB97X-D3(BJ)": {"parts": [{"part": "Nb", "count": 1, "Hirshfeld_charge_e": 0.83, "Hirshfeld_spin": 0.99}, {"part": "NtBu", "count": 1, "distances_Å": {"Nb–N": 1.734}, "Hirshfeld_charge_e": -0.23, "Hirshfeld_spin": -0.01}, {"part": "F", "count": 2, "distances_Å": {"Nb–F": 1.898}, "Hirshfeld_charge_e": -0.3, "Hirshfeld_spin": 0.01}], "angles_degrees": {"F–Nb–F": [131], "F–Nb–N": [114]}, "zero_point_energy_eV": 3.566, "atoms_Å": "Nb 0.000 0.000 0.000; C 0.756 3.885 -0.140; C -0.460 3.085 -0.627; C -1.723 3.512 0.134; C -0.654 3.264 -2.138; N -0.217 1.685 -0.344; H 0.613 4.960 -0.336; H 0.902 3.743 0.942; H 1.667 3.555 -0.661; H -2.589 2.916 -0.193; H -1.942 4.575 -0.051; H -1.588 3.364 1.217; H 0.243 2.932 -2.683; H -1.510 2.667 -2.489; H -0.840 4.322 -2.385; F -0.216 -1.125 -1.513; F 0.008 -0.411 1.853"}}, {"species": "Nb(NtBu)F2⁺", "spin": "singlet", "spins_relaxed": ["singlet", "triplet"], "starts_relaxed": {"by the learned potential": 30, "by DFT": 4}, "in_ωB97X-D3(BJ)": {"parts": [{"part": "Nb", "count": 1, "Hirshfeld_charge_e": 1.3}, {"part": "NtBu", "count": 1, "distances_Å": {"Nb–N": 1.692}, "Hirshfeld_charge_e": 0.09}, {"part": "F", "count": 2, "distances_Å": {"Nb–F": 1.837}, "Hirshfeld_charge_e": -0.2}], "angles_degrees": {"F–Nb–F": [113], "F–Nb–N": [105]}, "zero_point_energy_eV": 3.59, "atoms_Å": "Nb 0.000 0.000 0.000; C 0.567 3.930 -0.233; C -0.612 3.029 -0.623; C -1.852 3.319 0.230; C -0.915 3.103 -2.122; N -0.205 1.648 -0.324; H 0.297 4.975 -0.443; H 0.796 3.845 0.840; H 1.466 3.687 -0.819; H -2.679 2.642 -0.032; H -2.183 4.351 0.042; H -1.630 3.217 1.303; H -0.023 2.863 -2.721; H -1.727 2.413 -2.397; H -1.234 4.125 -2.375; F -0.593 -0.851 -1.516; F -1.050 -0.315 1.474"}}, {"species": "Nb(NtBu)F2⁻", "spin": "singlet", "spins_relaxed": ["singlet", "triplet"], "electronic_energies_of_other_low_spins_over_this_one_eV": {"triplet": {"ωB97M-V": 0.31, "PBE0-D3(BJ)": 0.14, "r²SCAN-D4": 0.15, "B2GP-PLYP-D3(BJ)": 0.38}}, "starts_relaxed": {"by the learned potential": 52, "by DFT": 4}, "in_ωB97X-D3(BJ)": {"parts": [{"part": "Nb", "count": 1, "Hirshfeld_charge_e": 0.27}, {"part": "NtBu", "count": 1, "distances_Å": {"Nb–N": 1.767}, "Hirshfeld_charge_e": -0.55}, {"part": "F", "count": 2, "distances_Å": {"Nb–F": 1.932}, "Hirshfeld_charge_e": -0.36}], "angles_degrees": {"F–Nb–F": [127], "F–Nb–N": [117]}, "zero_point_energy_eV": 3.527, "atoms_Å": "Nb 0.000 0.000 0.000; C 1.023 3.597 -1.382; C -0.291 2.806 -1.511; C -1.441 3.612 -0.879; C -0.597 2.554 -2.998; N -0.157 1.547 -0.839; H 0.960 4.580 -1.883; H 1.257 3.753 -0.317; H 1.850 3.021 -1.827; H -2.382 3.045 -0.961; H -1.571 4.594 -1.369; H -1.236 3.771 0.192; H 0.216 1.965 -3.451; H -1.526 1.970 -3.093; H -0.709 3.502 -3.556; F 1.665 -0.950 -0.242; F -1.514 -0.571 1.055"}}], "notes_on_the_results": {"doubts": ["The doublet of Nb(NtBu)F⁻ lies too close to its quartet to be sure of its spin."]}, "run_times": ["ωB97X-D3(BJ) relaxations of a neutral species, with its vibrations, and its single points in four functionals and with spin–orbit coupling, and its ions at that structure, its Hartree–Fock orbitals and its dipole in small fields, in PySCF, 2 runs (16 to 17 atoms): 1,463 to 2,140 s each on 8 vCPUs (AMD EPYC).", "search over the ions' shapes, conformers and spins, with the learned potential OrbMol-v2, 4 runs (3 to 17 atoms): 24 to 147 s each on 4 vCPUs (AMD EPYC).", "ωB97X-D3(BJ) relaxations of a cation, with its vibrations, and its single points in four functionals and with spin–orbit coupling, in PySCF, 2 runs (16 to 17 atoms): 784 to 1,476 s each on 8 vCPUs (AMD EPYC).", "ωB97X-D3(BJ) relaxations of an anion, with its vibrations, and its single points in four functionals and with spin–orbit coupling, in PySCF, 2 runs (16 to 17 atoms): 1,314 to 1,834 s each on 8 vCPUs (AMD EPYC, Intel Xeon).", "ωB97X-D3(BJ) relaxations of a neutral species, with its vibrations, and its single points in four functionals and with spin–orbit coupling, and its ions at that structure, its Hartree–Fock orbitals and its dipole in small fields, in PySCF, 3 runs (1 to 14 atoms): 14 to 732 s each on 4 vCPUs (AMD EPYC).", "ωB97X-D3(BJ) relaxations of a cation, with its vibrations, and its single points in four functionals and with spin–orbit coupling, in PySCF, 3 runs (1 to 14 atoms): 10 to 588 s each on 4 vCPUs (AMD EPYC).", "ωB97X-D3(BJ) relaxations of an anion, with its vibrations, and its single points in four functionals and with spin–orbit coupling, in PySCF, 3 runs (1 to 14 atoms): 13 to 656 s each on 4 vCPUs (AMD EPYC).", "search over shapes, conformers and spins, with the learned potential OrbMol-v2, 2 runs (14 to 16 atoms): 24 to 80 s each on 4 vCPUs (AMD EPYC)."]}